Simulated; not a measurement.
{"formula": "HfP2O7", "space_group": "Pnnm", "property": "effective masses", "method": {"name": "r²SCAN without spin–orbit coupling or phonons, as the bare bands' conductivity masses, averaged over each edge's carriers at 300 K", "program": "The DFT code and BoltzTraP2 26.3.1", "known_error": "In our tests against HSE06 with spin–orbit coupling, r²SCAN's mean masses were 8% off for the electrons of 12 semiconductors and 13% off for the holes of nine, which were mostly too light."}, "notes": ["A carrier's mass is the harmonic mean over directions.", "The distance to the next band is the least at one k-point, among the states within 0.1 eV of the edge.", "The remaining notes are on the crystal's structure and ground state.", "The gap in r²SCAN is typically 20 to 30% too narrow, by our tests."], "caution": "The crystal's structure or ground state is in some doubt; see the notes after the results.", "values": {"electron_mass_mₑ": 0.86, "electron_masses_by_direction_mₑ": {"along b": 0.73, "along c": 0.8, "along a": 1.1}, "electron_density_of_states_mass_mₑ": 0.84, "effective_density_of_conduction_states_at_300_K_per_cm3": 1.9e+19, "conduction_bottom_at": "Γ", "distance_to_the_next_conduction_band_eV": 0.18, "hole_mass_mₑ": 2.8, "hole_masses_by_direction_mₑ": {"along c": 1.7, "along b": 3.2, "along a": 6.7}, "hole_density_of_states_mass_mₑ": 3.3, "effective_density_of_valence_states_at_300_K_per_cm3": 1.5e+20, "valence_top_at": "Γ", "distance_to_the_next_valence_band_eV": 0.0}, "structure": {"cell": {"a": 6.773, "b": 8.443, "c": 5.412}, "sites": [["Hf", "2a", 0, 0, 0], ["P", "4g", 0.1895, 0.3927, 0], ["O", "2c", 0, 0.5, 0], ["O", "4g", 0.1194, 0.223, 0], ["O", "8h", 0.1971, 0.9326, 0.268]], "relaxed_in": "r²SCAN", "starting_structure": "a guess, made by putting other elements into another crystal's structure, and relaxing or resizing it with learned potentials"}, "ground_state": {"method": "r²SCAN", "program": "dft", "energy_above_hull_meV_per_atom": 20, "magnetic_order": "none"}, "notes_on_the_results": {"notes": ["The remaining notes are on the crystal's structure and ground state.", "The crystal lies 20 meV per atom above another structure of this formula, one from the Materials Project in space group P2_1/c."]}, "run_times": {"this_property": ["r²SCAN single point with band energies, 5 runs (20 atoms, 36 k-points): from 8 s (bands at 39 k-points) to 20 s (bands at 320 k-points) on 16 vCPUs (AMD EPYC), summing to 80 s.", "BoltzTraP2, band interpolation and Boltzmann transport (20 atoms, 7 bands, 320 irreducible k-points): 3 s on 4 vCPUs (AMD EPYC).", "Together these used 22 vCPU-minutes."]}}